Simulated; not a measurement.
{"formula": "KInS2", "space_group": "C2/c", "property": "the gap and the moments in a hybrid functional", "method": {"name": "a hybrid functional, starting from the crystal as relaxed in r²SCAN+rVV10", "program": "dft", "settings": {"hybrid": "PBE0"}, "run_in": "PBE0", "as_run": ["The DFT code calculated the crystal as relaxed in r²SCAN+rVV10, with no atom moved, in PBE0, which has 25% exact exchange at every range, with the rest of exchange and correlation from PBE."], "in_general": "Bands and any moments are made self-consistent in the hybrid from the ground state's magnetic order, with atoms held and without spin–orbit coupling. The less a crystal screens, the more exact exchange it needs. In our tests against 125 nonmagnetic solids' measured gaps, HSE06 was mostly nearer where PBE0 gave under 5 eV, which averaged 0.5 too wide. PBE0 was nearer above. Beyond 6.5 eV both fell short. The DFT code gives the levels and the moments, and our own scripts find the band edges among them."}, "notes": ["The DFT code calculated the crystal as relaxed in r²SCAN+rVV10, with no atom moved, in PBE0, which has 25% exact exchange at every range, with the rest of exchange and correlation from PBE."], "values": {"band_gap_by_PBE0_in_eV": 3.93}, "structure": {"cell": {"a": 10.991, "b": 10.99, "c": 14.999, "beta": 101.72}, "sites": [["K", "8f", 0.0412, 0.1966, 0.3819], ["K", "8f", 0.2089, 0.4506, 0.1195], ["In", "8f", 0.0992, 0.1827, 0.6549], ["In", "8f", 0.1497, 0.4309, 0.8479], ["S", "4e", 0, 0.4336, 0.25], ["S", "4e", 0, 0.9536, 0.25], ["S", "8f", 0.0443, 0.3146, 0.9494], ["S", "8f", 0.2008, 0.0627, 0.5522], ["S", "8f", 0.2387, 0.1959, 0.2447]], "relaxed_in": "r²SCAN+rVV10", "starting_structure": "a measured one from the Crystallography Open Database"}, "notes_on_the_results": {"notes": ["Band gap (PBE0): 3.93 eV, direct, at Γ. r²SCAN+rVV10's own gap is 2.66 eV, and direct."]}, "run_times": {"this_calculation": ["PBE0 single point with band energies (32 atoms, 12 k-points, bands at 3 k-points): 40 s on 32 vCPUs (AMD EPYC)."]}}